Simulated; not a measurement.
{"formula": "Ba2PaSb3", "space_group": "C2/m", "property": "band gap", "method": {"name": "HSE06, without phonons or spin–orbit coupling, but for the values that name the coupling", "program": "dft", "known_error": "In our three tests on gaps that end in an empty f level, HSE06 without spin–orbit coupling lay 0 to 1.1 eV above the measured optical gap."}, "notes": ["The change that spin–orbit coupling makes to the gap is from HSE06 made self-consistent with it.", "Coordinates of k are in the reciprocal axes of the conventional cell.", "The remaining notes are on the crystal's structure and ground state.", "Few compounds of Pa have been made, so a missing competing phase is likelier than usual."], "values": {"band_gap_eV": 0.97, "gap_type": "indirect", "valence_top_at": "Γ", "conduction_bottom_at": "zone-boundary point k = (0, 1, 0)", "least_direct_gap_eV": 1.1, "least_direct_gap_at": "zone-boundary point k = (0, 1, 0)", "band_gap_with_spin_orbit_eV": 0.89, "least_direct_gap_with_spin_orbit_eV": 1.0}, "structure": {"cell": {"a": 8.158, "b": 14.127, "c": 8.34, "beta": 109.15}, "sites": [["Ba", "2a", 0, 0, 0], ["Ba", "2d", 0, 0.5, 0.5], ["Ba", "4g", 0, 0.3419, 0], ["Pa", "4h", 0, 0.1682, 0.5], ["Sb", "4i", 0.2055, 0, 0.7107], ["Sb", "8j", 0.2447, 0.1825, 0.2844]], "relaxed_in": "r²SCAN+rVV10", "starting_structure": "a calculated one from the Alexandria database"}, "ground_state": {"method": "r²SCAN+rVV10", "program": "dft", "energy_above_hull_meV_per_atom": 0, "band_gap_eV": 0.82, "band_gap_with_spin_orbit_eV": 0.74, "magnetic_order": "none"}, "run_times": {"this_property": ["HSE06 single point with band energies (12 atoms, 36 k-points, bands at 8 k-points): 4.0 min on 32 vCPUs (AMD EPYC).", "HSE06 single point (12 atoms, 8 k-points): 47 s on 16 vCPUs (Intel Xeon).", "HSE06+SOC single point (12 atoms, 8 k-points): 9.6 min on 16 vCPUs (Intel Xeon).", "Together these used 4.9 vCPU-hours."]}}